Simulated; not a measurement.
{"formula": "AgGa5Te8", "space_group": "P-42m", "property": "Bader charges", "method": {"name": "r²SCAN+rVV10, with Bader's analysis of the density", "program": "our DFT code", "known_error": "In our tests on over 100 crystals, our DFT code's and VASP's mean charges of an element differed by 0.01 e in the median, and by about 0.3 e at most, in perchlorates, where our DFT code's match a calculation with all the electrons."}, "notes": ["Sites are numbered by element in the order of the structure's list, and are given only where an element's atoms differ by 0.05 e or more.", "A Bader charge is not an oxidation state: in a salt it's usually smaller, and in an alloy it also counts how the atoms share the space.", "Our own script averages the atoms' charges, and gives any maximum of the density on a bond between two like atoms of a non-metal or metalloid to those atoms.", "The values leave out spin–orbit coupling.", "The remaining notes are on the crystal's structure and ground state.", "r²SCAN+rVV10 puts Cu's and Ag's filled d levels too high, so such a compound's gap is typically 0.6 to 1.1 eV too narrow, and can close.", "With spin–orbit coupling a gap in r²SCAN+rVV10 is usually too narrow, so it needn't be nearer the real one than the gap without."], "caution": "The crystal's structure or ground state is in some doubt; see the notes after the results.", "structure": {"cell": {"a": 5.921, "c": 12.251}, "sites": [["Ag", "1a", 0, 0, 0], ["Ga", "1b", 0.5, 0.5, 0.5], ["Ga", "4m", 0, 0.5, 0.2512], ["Te", "4n", 0.2301, 0.2301, 0.3877], ["Te", "4n", 0.2716, 0.2716, 0.8742]], "relaxed_in": "r²SCAN+rVV10", "starting_structure": "a calculated one, made by putting other elements into a structure from the Materials Project or the Crystallography Open Database and relaxing it with the learned potential PET-OMat"}, "values": {"mean_charges_e": {"Ag": 0.09, "Ga": 0.68, "Te": -0.44}, "charges_of_unlike_sites_e": {"Te1": -0.47, "Te2": -0.41}, "mean_basin_volumes_Å3": {"Ag": 24.6, "Ga": 18.3, "Te": 39.2}}, "ground_state": {"method": "r²SCAN+rVV10", "program": "our DFT code", "energy_above_hull_meV_per_atom": 6, "magnetic_order": "none"}, "notes_on_the_results": {"notes": ["The remaining notes are on the crystal's structure and ground state.", "Another structure of this formula, one built by analogy with a form of AgIn₅Te₈, in space group C2, lies 6 meV per atom below the crystal."]}, "run_times": {"this_property": ["Our DFT code, r²SCAN+rVV10 single point with Bader charges (14 atoms, 100 k-points): 55 s on 4 vCPUs (AMD EPYC)."]}}